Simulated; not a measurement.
{"material": "amorphous Si₆₀Al₁₈Zr₁₃Mg₉ oxide", "family": "silicate glasses and oxynitrides", "design": {"base": "Si", "second": "Al", "second_percent": 18, "third": "Zr", "third_percent": 13, "fourth": "Mg", "fourth_percent": 9, "nitrogen": 0}, "nominal_atomic_percent": {"Al": 6.38, "Mg": 3.19, "O": 64.54, "Si": 21.28, "Zr": 4.61}, "method": "One cell of this glass, which learned potentials quenched from the melt and DFT then relaxed. One cell's values scatter about the glass's. Springs kept the hot anions from pairing. So fast a quench leaves more disorder than a real glass has, and the composition may really crystallise or unmix. VASP then calculated the cells in r²SCAN+rVV10 at one k-point, without spin. A cell counts as relaxed if no force is over 0.15 eV/Å. A learned potential proposes how the ions follow a strain or a field, and directions in which it slides are pinned. That can leave one cell's modulus a fifth too high. The moduli are Voigt's averages, an upper bound. Neighbours are counted within 1.32 times the cation's usual distance to its three nearest anions, and their means are over the cations. The mean bond length averages each kind of bond's median. The formation energy is from the elements' crystals and molecules, whose runs had their own cutoff and k-meshes, with no correction. The electrons' responses are plain r²SCAN's. The spectrum is of independent electrons on a finer mesh, with the empty bands raised by HSE06's shift. Tauc's line is fitted where α is 30,000 to 200,000 per cm, and no gap is given where it ends well below the cells' lowest transitions. The index is at 633 nm, from ε∞ in a finite field, with that spectrum's dispersion.", "check_against_measurements": {"summary": "Against measurements on dense films and bulk glasses of oxides and oxynitrides, this method's mean error, and its root-mean-square error in a change, were: density 1% low and 5% (45 cases); Young's modulus 18% low and 21% (29 cases); index 1% high and 3% (34 cases); dielectric constant κ 3% low and 37% (76 cases); Tauc gap 13% low and 23% (31 cases, and 1 with no value). Over amorphous materials of all sorts, they were 1% high and 2% for 50 bond lengths, and 1% high and 13% for 53 coordination numbers. No formation energy or thermal conductivity was compared.", "properties": {"density": {"bar": "met", "least_change_taken_as_resolved": "12%"}, "Young's modulus": {"bar": "missed, with an error in a change of 21% (23% among films), against a bar of 11% and 64% for predicting no change", "least_change_taken_as_resolved": "26%"}, "refractive index": {"bar": "missed, with an error in a change of 4.1% among films, against a bar of 3.5% and 19% for predicting no change", "least_change_taken_as_resolved": "7%"}, "dielectric constant κ": {"bar": "missed, with an error in a change of 37% (45% among films), against a bar of 15% and 90% for predicting no change", "least_change_taken_as_resolved": "45%"}, "Tauc gap": {"bar": "missed, with an error in a change of 23%, against a bar of 9% and 39% for predicting no change", "least_change_taken_as_resolved": "26%"}, "mean bond length": {"bar": "missed, with an error in a change of 2.7% among films, against a bar of 2% and 22% for predicting no change", "least_change_taken_as_resolved": "4%"}, "mean coordination number": {"bar": "missed, with an error in a change of 13% (15% among films), against a bar of 10% and 69% for predicting no change", "least_change_taken_as_resolved": "17%"}}}, "atoms_in_the_cell": {"Al": 6, "Mg": 3, "O": 64, "Si": 21, "Zr": 5}, "density_g_per_cm3": 2.866, "youngs_modulus_gpa": 88.759, "mean_coordination": 4.314, "mean_bond_length_angstrom": 1.783, "formation_energy_ev_per_atom": -3.081, "bulk_modulus_gpa": 66.865, "shear_modulus_gpa": 34.705, "failures": [], "structure_from_the_learned_potential": {"cubic_cell_side_angstrom": 11.009, "positions_angstrom": {"Al": [[3.687, 6.061, 10.757], [8.088, 8.272, 3.154], [7.072, 3.52, 7.847], [7.776, 2.965, 3.436], [3.667, 0.476, 8.202], [8.209, 6.388, 7.094]], "Mg": [[1.883, 5.924, 5.471], [9.04, 9.025, 9.118], [3.48, 0.607, 0.507]], "O": [[7.503, 3.106, 1.61], [10.054, 5.756, 9.743], [2.388, 5.516, 3.632], [6.269, 3.962, 3.669], [9.437, 7.415, 7.865], [2.7, 8.457, 9.097], [7.72, 5.742, 0.011], [9.506, 1.501, 0.74], [4.398, 7.605, 0.074], [0.75, 8.158, 2.151], [3.393, 1.744, 7.098], [4.602, 5.063, 0.85], [5.248, 0.745, 9.035], [1.148, 3.298, 2.728], [7.442, 1.306, 3.582], [5.233, 8.474, 4.973], [4.262, 3.49, 5.318], [10.347, 3.963, 6.798], [7.745, 9.704, 3.928], [5.928, 3.383, 9.154], [2.954, 9.738, 4.092], [6.805, 7.299, 6.746], [2.709, 9.588, 0.783], [9.133, 3.468, 4.329], [5.282, 9.077, 8.852], [9.617, 0.264, 6.923], [3.522, 5.405, 9.074], [7.509, 8.157, 10.166], [0.197, 5.018, 4.635], [4.732, 2.178, 0.225], [1.542, 7.78, 5.82], [1.881, 5.918, 10.788], [6.628, 4.014, 6.278], [3.779, 2.834, 2.698], [2.654, 0.316, 9.662], [7.758, 10.362, 8.346], [1.167, 3.939, 8.922], [7.107, 1.434, 10.601], [1.946, 3.855, 6.421], [4.569, 8.669, 2.474], [9.551, 7.459, 3.382], [5.357, 10.819, 3.944], [7.953, 5.054, 8.368], [0.61, 1.839, 7.56], [5.158, 5.905, 5.153], [10.9, 8.372, 9.595], [10.588, 0.277, 9.496], [0.217, 10.468, 0.748], [9.547, 7.437, 0.813], [0.025, 5.608, 2.111], [8.756, 3.482, 10.28], [2.219, 0.898, 2.125], [7.168, 7.74, 1.803], [7.864, 1.99, 7.779], [8.657, 10.201, 10.839], [2.311, 1.875, 4.658], [7.083, 0.222, 5.952], [1.038, 6.34, 8.208], [0.9, 10.24, 7.666], [3.528, 9.996, 7.179], [5.114, 10.226, 0.457], [4.173, 7.406, 7.084], [0.47, 10.232, 4.318], [8.837, 5.726, 5.659]], "Si": [[8.628, 5.034, 9.886], [4.536, 9.427, 3.888], [9.813, 4.525, 5.32], [9.934, 0.11, 0.029], [6.937, 0.014, 4.347], [5.692, 2.03, 9.926], [5.394, 7.253, 6.019], [3.945, 8.656, 8.085], [8.23, 2.393, 0.335], [4.227, 8.911, 0.924], [0.713, 3.436, 7.462], [10.685, 6.952, 8.826], [8.021, 0.507, 7.222], [10.512, 7.144, 2.113], [10.891, 0.462, 7.878], [3.017, 2.685, 5.888], [1.92, 5.367, 9.265], [2.33, 2.233, 3.052], [1.02, 4.874, 3.167], [7.95, 7.299, 0.469], [5.593, 4.352, 5.133]], "Zr": [[1.466, 9.7, 9.978], [6.553, 10.04, 9.991], [1.312, 9.99, 2.594], [5.247, 3.587, 1.736], [1.689, 9.598, 5.798]]}}, "structure_relaxed_by_dft": {"cubic_cell_side_angstrom": 11.011, "positions_angstrom": {"Al": [[3.692, 6.065, 10.76], [8.059, 8.254, 3.151], [7.087, 3.525, 7.845], [7.783, 2.975, 3.429], [3.675, 0.468, 8.203], [8.21, 6.39, 7.093]], "Mg": [[1.906, 5.932, 5.46], [9.036, 9.017, 9.125], [3.477, 0.62, 0.507]], "O": [[7.519, 3.119, 1.607], [10.068, 5.76, 9.748], [2.393, 5.533, 3.617], [6.278, 3.968, 3.672], [9.432, 7.415, 7.873], [2.697, 8.443, 9.107], [7.721, 5.729, 11.004], [9.514, 1.5, 0.748], [4.401, 7.609, 0.084], [0.736, 8.16, 2.152], [3.395, 1.731, 7.096], [4.618, 5.063, 0.835], [5.253, 0.746, 9.033], [1.139, 3.304, 2.738], [7.439, 1.319, 3.578], [5.224, 8.476, 4.984], [4.267, 3.484, 5.314], [10.355, 3.967, 6.798], [7.725, 9.708, 3.889], [5.942, 3.386, 9.152], [2.949, 9.742, 4.104], [6.798, 7.283, 6.748], [2.712, 9.597, 0.793], [9.141, 3.477, 4.325], [5.279, 9.073, 8.86], [9.625, 0.259, 6.925], [3.53, 5.415, 9.075], [7.506, 8.154, 10.164], [0.209, 5.03, 4.639], [4.735, 2.178, 0.223], [1.545, 7.782, 5.83], [1.887, 5.92, 10.797], [6.63, 4.022, 6.283], [3.77, 2.846, 2.692], [2.664, 0.305, 9.662], [7.756, 10.368, 8.352], [1.175, 3.944, 8.925], [7.113, 1.44, 10.601], [1.954, 3.852, 6.423], [4.579, 8.69, 2.482], [9.528, 7.452, 3.38], [5.346, 10.836, 3.968], [7.979, 5.049, 8.356], [0.615, 1.838, 7.567], [5.15, 5.905, 5.146], [10.901, 8.383, 9.596], [10.577, 0.292, 9.503], [0.219, 10.46, 0.746], [9.534, 7.44, 0.809], [0.01, 5.609, 2.113], [8.772, 3.474, 10.269], [2.214, 0.9, 2.126], [7.147, 7.694, 1.806], [7.871, 1.992, 7.773], [8.654, 10.199, 10.845], [2.312, 1.874, 4.659], [7.094, 0.212, 5.946], [1.04, 6.345, 8.209], [0.902, 10.24, 7.693], [3.526, 9.989, 7.187], [5.12, 10.237, 0.46], [4.165, 7.397, 7.086], [0.46, 10.24, 4.319], [8.851, 5.738, 5.659]], "Si": [[8.645, 5.029, 9.878], [4.533, 9.438, 3.902], [9.825, 4.533, 5.319], [9.936, 0.106, 0.035], [6.935, 0.022, 4.34], [5.696, 2.032, 9.925], [5.387, 7.25, 6.02], [3.943, 8.645, 8.093], [8.242, 2.396, 0.335], [4.231, 8.92, 0.931], [0.72, 3.437, 7.464], [10.69, 6.959, 8.828], [8.027, 0.504, 7.221], [10.497, 7.146, 2.11], [10.893, 0.465, 7.889], [3.023, 2.681, 5.889], [1.925, 5.374, 9.269], [2.322, 2.238, 3.053], [1.02, 4.886, 3.165], [7.938, 7.286, 0.463], [5.595, 4.353, 5.133]], "Zr": [[1.472, 9.697, 9.986], [6.555, 10.043, 10.0], [1.309, 9.991, 2.599], [5.251, 3.591, 1.739], [1.678, 9.607, 5.805]]}}, "run_times": ["melt and quench on the learned potential PET-MAD-S 1.6 (with VASP's single points, to correct its pressure), 6 runs (96 to 101 atoms): 2,696 to 6,719 s each on 4 vCPUs (AMD EPYC, Intel Xeon).", "r²SCAN+rVV10 relaxation in VASP, 6 runs (96 to 101 atoms): 297 to 882 s each on 16 vCPUs (AMD EPYC, Intel Xeon).", "r²SCAN response to a field in VASP, 4 runs (96 to 99 atoms): 1,029 to 1,917 s each on 16 vCPUs (AMD EPYC).", "r²SCAN response to a field in VASP (again, by damped steps, as the Born charges had missed their sum rule) (99 atoms): 2,568 s on 16 vCPUs (AMD EPYC).", "r²SCAN+rVV10 force constants in VASP, 4 runs (96 to 99 atoms): 370 to 912 s each on 16 vCPUs (AMD EPYC, Intel Xeon).", "r²SCAN+rVV10 elastic constants in VASP, 6 runs (96 to 101 atoms): 657 to 1,467 s each on 16 vCPUs (AMD EPYC, Intel Xeon).", "HSE06 levels in VASP, 4 runs (96 to 99 atoms): 139 to 175 s each on 16 vCPUs (AMD EPYC).", "r²SCAN optical spectrum in VASP, 4 runs (96 to 99 atoms): 580 to 753 s each on 16 vCPUs (AMD EPYC)."]}